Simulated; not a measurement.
{"formula": "GdAlO3", "space_group": "Pnma", "property": "band gap and magnetic moments under pressure", "method": {"name": "r²SCAN, from cells of slightly less and more volume with the shape and atoms relaxed, at 0 K", "program": "dft", "known_error": "In our tests of r²SCAN on nine mostly stiff crystals without moments, the gap's dE/d ln V was on average 1.0 eV from the measured one and its dE/dP 7 meV per GPa, though a soft crystal's error per GPa can be many times that, and those tests say nothing of a magnet's slopes."}, "notes": ["The remaining notes are on the crystal's structure and ground state.", "The gap in r²SCAN is typically 20 to 30% too narrow, by our tests.", "r²SCAN can choose the wrong magnetic order, or give one to a crystal that really has none."], "structure": {"cell": {"a": 5.307, "b": 7.444, "c": 5.247}, "sites": [["Gd", "4c", 0.0397, 0.25, 0.491], ["Al", "4a", 0, 0, 0], ["O", "4c", 0.4849, 0.25, 0.5742], ["O", "8d", 0.2147, 0.5394, 0.7152]], "relaxed_in": "r²SCAN", "starting_structure": "a measured one from the Crystallography Open Database"}, "values": {"gap_slope_with_pressure_meV_per_GPa": 8.0, "gap_slope_with_log_volume_eV": -1.61, "least_direct_gap_slope_with_log_volume_eV": -1.69, "log_moment_slope_with_log_volume": 0.02, "hydrostatic_bulk_modulus_GPa": 202}, "measured": ["The measured bulk modulus is 191 GPa, from the cell's volume under pressure (quoted by Ardit, Journal of Physics and Chemistry of Solids, 2015).", "Crystals usually soften as they warm, so a modulus that is measured at room temperature tends to lie below the true one at 0 K.", "Measured: bulk modulus 191 GPa (orthorhombic perovskite, single crystal, single-crystal XRD).", "Measured: bulk modulus 203 GPa (perovskite, isotropic aggregate).", "Measured: bulk modulus 203 GPa (perovskite, adiabatic aggregate value)."], "ground_state": {"method": "r²SCAN", "program": "dft", "energy_above_hull_meV_per_atom": 0, "band_gap_eV": 4.82, "magnetic_order": "antiferromagnetic"}, "notes_on_the_results": {"notes": ["With 2% less and more volume (steps of 0.02 in ln V), and the shape and atoms relaxed, in the same magnetic order, the pressure changes by +4.20 and −3.86 GPa, which is a bulk modulus of 202 GPa. Each 1% of volume changes a by 0.44%, b by 0.32% and c by 0.25%.", "The r²SCAN gap changes by +32 meV when squeezed and by −33 meV when stretched, so dE/d ln V is −1.61 eV and dE/dP is 8.0 meV per GPa.", "The least direct gap changes by +33 meV when squeezed and by −35 meV when stretched, so its dE/d ln V is −1.69 eV and its dE/dP is 8.4 meV per GPa.", "The integral of the spin density's size, which is 1.41 μB per atom, changes by −0.03% when squeezed and by +0.03% when stretched, so d ln m/d ln V is 0.02."]}, "run_times": {"this_property": ["r²SCAN relaxation in a fixed cell, 6 runs (20 atoms, 200 k-points, spin-polarised): from 59 s (2 steps) to 2.5 min (5 steps) on 16 vCPUs, summing to 10 min.", "r²SCAN single point with band energies, 3 runs (20 atoms, 200 k-points, bands at 43 k-points, spin-polarised): 35 to 60 s each on 16 vCPUs (AMD EPYC), summing to 2.4 min.", "Together these used 3.4 vCPU-hours."]}}